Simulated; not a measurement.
{"formula": "Ni4N", "space_group": "Pm-3m", "property": "surface energy and work function", "of": {"face": "(1 0 0)", "terminations": ["2 Ni, with Ni2N at 1.85 Å beneath it as cut", "Ni2N, with 2 Ni at 1.86 Å beneath it as cut"]}, "method": {"name": "r²SCAN on a slab", "program": "dft", "known_error": "In our r²SCAN tests on four faces of Fe and Ni, work functions were 0.25 to 1.0 eV too low, and Fe's mean surface energy matched measurement; other magnets' are untested."}, "notes": ["Those differ slightly, which adds to the error of any difference between the runs, and can by itself fail a check.", "The slab was started in the crystal's magnetic order, and no other was tried at the face.", "The surface stress is rough: in our test on one face of a metal, it went from 0.8 to 1.9 N/m with the mesh and the thickness.", "The moments are sizes, for each element's outermost atoms, however deep those lie. Each is within a sphere whose radius is about 0.4 of its atom's shortest bond, so a change in that bond at the face changes the value by that alone.", "The cut breaks 58.6 Ni–Ni (2.61 Å) and 7.3 Ni–N (1.86 Å) bonds per nm², for the two new faces together.", "The slab's two sides differ, so its energy and stress are their means, and any pair of numbers is in the order of the terminations.", "The slab is bare and stoichiometric. A learned potential (PET-OMat) chose its cut and starting positions, from which r²SCAN relaxed it, with its middle held. A reconstruction may have been missed, and no other thickness was tried.", "The remaining notes are on the crystal's structure and ground state.", "r²SCAN can give a metal moments that are too large, or that the real one lacks, and can choose the wrong order."], "caution": "The crystal's structure or ground state is in some doubt; see the notes after the results.", "values": {"mean_surface_energy_J_per_m2": 1.7, "work_function_eV": [4.53, 5.06], "mean_tensile_surface_stress_averaged_over_directions_N_per_m": 3.3, "outer_atoms_move_out_from_slab_middle_A": [{"Ni": -0.06}, {"N": 0.08, "Ni": -0.12}], "moment_within_spheres_of_topmost_atoms_μB": [{"Ni": {"least": 0.62, "greatest": 1.11}}, {"Ni": 0.41}], "their_moment_within_spheres_in_the_crystal_μB": [{"Ni": {"least": 0.46, "greatest": 0.97}}, {"Ni": 0.26}]}, "structure": {"cell": {"a": 3.699}, "sites": [["Ni", "1a", 0, 0, 0], ["Ni", "3c", 0, 0.5, 0.5], ["N", "1b", 0.5, 0.5, 0.5]], "relaxed_in": "r²SCAN", "starting_structure": "a calculated one from the Alexandria database", "slab": {"atoms": 20, "thickness_A": 14.8, "surface_cell": {"a": 3.69, "b": 3.69, "gamma": 90.0}}}, "ground_state": {"method": "r²SCAN", "program": "dft", "energy_above_hull_meV_per_atom": 90, "magnetic_order": "ferrimagnetic", "kind_of_order_is_decided_in_this_method": false}, "notes_on_the_results": {"notes": ["Another cut of this face gives 1.71 J/m², as the mean of its two sides.", "The remaining notes are on the crystal's structure and ground state.", "Learned potentials relaxed some other structures of this formula and put them higher, and DFT didn't calculate them, so one may still be lower.", "The magnetic order is undecided, since the runs disagree on how the lowest states rank.", "In its magnetic order, a distortion strains the crystal by up to 0.3% and shifts atoms by up to 0.02 Å, which is averaged out in the structure that is given."]}, "run_times": {"this_property": ["The learned potential PET-OMat, first guess at the structure, which DFT may not use (10 atoms): 8 s on 4 vCPUs (AMD EPYC).", "The learned potential PET-OMat, screening and relaxations of candidate slabs, 3 runs (at most 96 atoms): from 40 s (1 face) to 3.3 min (7 faces) on 16 vCPUs (AMD EPYC), summing to 5.1 min.", "r²SCAN relaxation in a fixed cell, 4 runs (spin-polarised, cell with vacuum): from 46 s (20 atoms, 100 k-points, 5 steps) to 5.8 min (50 atoms, 28 k-points, 13 steps) on 16 vCPUs (AMD EPYC), summing to 11 min.", "r²SCAN relaxation in a fixed cell (20 atoms, 100 k-points, spin-polarised, cell with vacuum, 5 steps): 2.9 min on 4 vCPUs (Intel Xeon 6975P-C).", "r²SCAN single point, with its SCF unconverged (20 atoms, 225 k-points, spin-polarised, cell with vacuum): 32 min on 4 vCPUs (Intel Xeon 6975P-C).", "r²SCAN single point, 2 runs (spin-polarised): 7.4 min (10 atoms, 2,046 k-points) and 22 min (20 atoms, 225 k-points, cell with vacuum) on 16 vCPUs.", "r²SCAN single point, 2 runs (spin-polarised): 96 s (10 atoms, 2,025 k-points) and 3.6 min (20 atoms, 225 k-points, cell with vacuum) on 4 vCPUs (Intel Xeon).", "r²SCAN single point, 3 runs (spin-polarised): from 53 s (10 atoms, 2,200 k-points) to 5.3 min (40 atoms, 88 k-points, cell with vacuum) on 16 vCPUs, summing to 9.0 min.", "r²SCAN single point (50 atoms, 66 k-points, spin-polarised, cell with vacuum): 11 s on one H100 GPU.", "r²SCAN relaxation in a fixed cell (50 atoms, 28 k-points, spin-polarised, cell with vacuum, 7 steps): 11 min on 16 vCPUs (AMD EPYC).", "r²SCAN single point (50 atoms, 66 k-points, spin-polarised, cell with vacuum): 12 min on 16 vCPUs (AMD EPYC).", "Together these used 23 vCPU-hours and 11 s of an H100.", "These runs were for 6 cuts of its faces together."]}}